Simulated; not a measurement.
{"formula": "ZrPtSn", "space_group": "P6_3mc", "property": "electric field gradients and quadrupole couplings", "method": {"name": "r²SCAN", "program": "dft", "known_error": "These runs use's own PAW data, which differ from the ground state's."}, "notes": ["The gradients are for atoms at rest. Vzz is the tensor's principal value of largest size. A coupling is the size of eQVzz/h, for the isotope's tabulated quadrupole moment Q (Stone, IAEA, INDC(NDS)-0833, 2021).", "Spin–orbit coupling is left out, which can move the gradients at and beside Pt and Sn. In our tests it moved some heavy elements' by next to nothing, and Bi's in Bi₂Se₃ by over half.", "We haven't compared a gradient at Pt with measurement, so the known error doesn't cover it."], "caution": "Some of these results are doubtful; see the notes after them.", "structure": {"cell": {"a": 4.492, "c": 7.064}, "sites": [["Zr", "2a", 0, 0, 0], ["Pt", "2b", "1/3", "2/3", 0.1416], ["Sn", "2b", "1/3", "2/3", 0.756]], "relaxed_in": "r²SCAN", "starting_structure": "a calculated one from the Open Quantum Materials Database"}, "values": {"sites": {"Zr": {"Vzz_1e21_V_per_m2": 1.0, "asymmetry": 0.0, "isotope": "91Zr", "quadrupole_coupling_size_MHz": 4.26, "highest_NQR_line_MHz": 1.28}, "Pt": {"Vzz_1e21_V_per_m2": 4.79, "asymmetry": 0.0, "Vzz_axis": "along c (towards a neighbouring Sn)"}, "Sn": {"Vzz_1e21_V_per_m2": 9.73, "asymmetry": 0.0}}}, "ground_state": {"method": "r²SCAN", "program": "dft", "energy_above_hull_meV_per_atom": 186, "magnetic_order": "none"}, "notes_on_the_results": {"notes": ["By Löwdin's projections in the DFT code, Pt's d orbitals hold 8.97 electrons, and dxy + dx²−y² − (dxz + dyz)/2 − dz² is −0.10, with z along the axis of Vzz. These counts move charge from anions to cations, so they compare only between sites with like neighbours, and to about 0.03 electron. A positive imbalance makes Vzz more positive, but uneven p orbitals, which aren't counted, often outweigh it.", "The gradient at Pt is what is left of large parts that cancel.", "At Zr and Sn, a coarser mesh of k-points may change the gradient by up to a quarter, or by 0.04 × 10²¹ V/m² where it is small.", "The remaining notes are on the crystal's structure and ground state.", "The crystal lies 186 meV per atom above another structure of this formula, one from the Materials Project in space group F-43m."]}, "run_times": {"this_property": ["r²SCAN single point with electric field gradients (6 atoms, 3,888 k-points): 99 s on 4 vCPUs (Intel Xeon).", "r²SCAN single point with electric field gradients on a coarser k-mesh as a check (6 atoms, 1,764 k-points): 27 s on 4 vCPUs (Intel Xeon).", "r²SCAN single point (6 atoms, 847 k-points): 31 s on 4 vCPUs (Intel Xeon).", "Together these used 10 vCPU-minutes."]}}